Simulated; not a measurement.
{"subject": "A step of wet etching: the Si–N bond of Si(OH)₂–NH in the ring Si(OH)₂NH(SiH₂NH)₃, attacked in water by HF, with 3 further water molecules", "context": "The cluster is a free molecule that stands for one site of silicon nitride, with no lattice to hold it. The etchant is met in dilute HF. Clusters and etchants are crossed systematically, so this needn't be a workable etch, and one step's rate isn't a film's etch rate.", "cluster_smiles": "O[Si:1]1(O)N[SiH2]N[SiH2]N[SiH2][NH:2]1", "etchant_smiles": "[FH:3]", "numbered_atoms": "1 is the centre, 2 leaves it, and 3 or an atom like it attacks. Protons on N, O, S and halogens are free to move, so the names are of the starting forms.", "total_charge": 0, "method": {"search": "A learned potential (OrbMol-v2), with a correction for the solvent that we fitted to DFT, searched at random for the complexes, intermediates and saddles, with protons passing directly or by way of the other molecules. It kept only paths on which the named etchant breaks the named bond, though a water may bind the centre too, and which leave the cluster's other bonds whole. So an attack by another of the molecules, on another bond or on a capping group may be faster. Most of that search ran on a quicker network that we taught to copy the potential, which then refined the lowest. All structures are closed shells, so no path by way of radicals, or of the solid's own electrons and holes, was searched.", "structures_and_vibrations": "B3LYP-D4 in PySCF, in a C-PCM continuum of water with SMD's radii (but at least 2 Å for metals), then converged the lowest candidates, followed each saddle downhill to both its ends by relaxations in short steps, and gave the vibrations, by differences of its forces. Its basis is def2-SVP on H to F, and def2-TZVP on heavier atoms without the main groups' f functions, with diffuse functions on N, chalcogens and halogens. Every structure, vibration and energy here is from DFT or beyond. ", "energies": "Final energies are single points by PySCF, in the def2-TZVPD basis with density fitting, in SMD's continuum of water at 25 °C, with SMD18's radii for Br and I and at least 2 Å for each metal. Elements past Kr have def2's scalar-relativistic core potentials, and there is no other relativity, no spin–orbit coupling and no counterpoise correction. The second continuum is C-PCM, with 1.2 times the van der Waals radii (1.32 Å for H, and at least 2.4 Å for metals) and no surface tensions. The values in a vacuum are on the same structures. There most ions with two or more negative charges don't bind their last electrons, which only the basis holds in. CCSD(T) is a composite estimate of its basis limit in a vacuum, with ωB97M-V's solvation energy added: Hartree–Fock in quadruple zeta, MP2's correlation extrapolated from triple and quadruple zeta (both by PySCF), and Psi4's DLPNO-CCSD(T) less its local MP2 in triple zeta, with its normal cut-offs, but for a tight one on pairs and looser ones on triples. The bases are jun-cc-pV(n+d)Z for H, B to F and Al to Cl, cc-pwCVnZ for the d block, and aug-cc-pwCVnZ less its highest diffuse shell for the heavier p block, with core potentials from Cu on. The d block's outer cores and the heavier p block's d shells are correlated, and other cores are frozen. On 14 small reactions of ours, the local approximation was 0.014 eV (0.6% of their mean size) from canonical CCSD(T) on average, and at most 0.04 eV (3%), and bound every complex a little too weakly.", "charges_and_bond_orders": "Charges, Wiberg's bond orders (both in intrinsic atomic orbitals) and frontier levels are ωB97M-V's in SMD. Atoms are numbered by their lines in that point's own structure, and angles are in degrees.", "free_energies": "A free energy adds to each method's energy the zero-point and thermal terms of a rigid rotor and harmonic oscillator, with Grimme's free-rotor entropy for soft modes, at 1 mol/L. Each state is the lowest arrangement that was found for it, with no symmetry number or entropy of conformers, so values are for one bond. Changes of conformer and of hydrogen bonds, the moves of protons away from an intermediate's centre or within the reactants' and products' complexes, and a metal's uptake of water are all taken to be fast.", "barriers_and_rates": "The barrier is the largest rise in free energy along the path, from the separate reactants, their complex, or any intermediate that is reached before that rise's top. B3LYP-D4, with estimated thermal terms, judges which minima off the path are so reached. But where such a minimum seemed deep enough to raise the barrier, and its way in lay within about 30 kJ/mol of that top, ωB97M-V at 25 °C settles it for all methods. Every method's barrier is along the path that is lowest by ωB97M-V, which needn't be its own lowest. Rates are Eyring's, with no tunnelling or recrossing. The continuum is that of pure water at 25 °C at every temperature, which is a rough stand-in for a hot or concentrated bath, and its own entropy is counted in the energy. Bringing molecules together costs a gas's entropy here, so a barrier from the separate reactants probably grows too fast with temperature, by roughly 15 kJ/mol in 100 K, and these rates give no reliable activation energy."}, "known_errors": "These calculations missed their check against measurements, in every method. On 31 measured rates of molecules in water, ωB97M-V's barriers are 13 kJ/mol (17%) off on average, which is over a hundredfold in rate. It orders 49 of 53 clearly different pairs of molecules' rates rightly, but its differences are about as far off as the measured ones are large. Against 19 etch rates of Si, Ge and their compounds, each taken as one site's barrier, it's 27 kJ/mol (30%) off, and orders only 16 of 21 clear pairs rightly, so it doesn't predict selectivities. Its 22 activation energies are 30 kJ/mol (51%) too low on average. No molecule tested an oxidation, fluoride's attack on Si, or any bond of Si or Ge but Si–O, and nothing tested HfO₂, ZrO₂, a low-k film or any III–V compound but AlN. For Si–N bonds, ωB97M-V's barriers are 38 kJ/mol (40%) too low on average against six etch rates of silicon nitride, and they wrongly make it faster than silica in dilute HF. In our own tests, three new searches in place of the one, with an earlier and less thorough way of following them up, moved 102 barriers by 4 kJ/mol (6%) on average, 13 of them by over 10, and by at most 26. Converging and vibrating the structures again in a triple-zeta basis on every atom moved 21 smaller cases' barriers by 1.2 kJ/mol (1.4%) on average, and by at most 4. The forces leave out the grid's response. Adding it, on a finer grid, moved 34 structures' free energies by 0.3 kJ/mol on average (0.4% of a typical barrier), and by at most 3.", "separate_reactants": {"about": "The zero of every level is the cluster alone at 1 mol/L, and the etchant together with its waters at 1 mol/L, each in the continuum.", "cluster": {"centre": "Si2", "centre's_charge": 1.86, "centre's_neighbours": [{"atoms": "Si2–N10", "group": "NH(Si), which leaves", "length_ang": 1.708, "bond_order": 0.78, "charge": -1.21, "hydrogen_bonds_accepted": 0}, {"atoms": "Si2–O1", "group": "OH", "length_ang": 1.645, "bond_order": 0.75, "charge": -0.91, "hydrogen_bonds_accepted": 0, "angle_from_the_leaving_atom": 106}, {"atoms": "Si2–O3", "group": "OH", "length_ang": 1.655, "bond_order": 0.71, "charge": -0.92, "hydrogen_bonds_accepted": 0, "angle_from_the_leaving_atom": 115}, {"atoms": "Si2–N4", "group": "NH(Si)", "length_ang": 1.714, "bond_order": 0.75, "charge": -1.21, "hydrogen_bonds_accepted": 0, "angle_from_the_leaving_atom": 109}], "highest_filled_eV": -9.544, "lowest_empty_eV": 0.787}, "etchant_with_its_waters": {"molecules": "HF + 3 H₂O", "highest_filled_eV": -11.694}}, "mechanism": "associative: the centre takes a new group, and the bond breaks afterwards", "lowest_path_found": [{"point": "the reactants' complex", "molecules": "Si₄H₁₃N₄O₂⁺ + F⁻ + 3 H₂O", "free_energy_at_25_C_kJ_per_mol": {"ωB97M-V": 29.2, "PBE0-D3(BJ)": 22.3, "r²SCAN-D4": 20.4, "LC-ωPBE-D3(BJ)": 27.0, "ωB97M-V in C-PCM": 30.2}, "energy_without_thermal_terms_by_ωB97M-V_kJ_per_mol": -36.4, "centre": "Si2", "centre's_charge": 1.86, "centre's_neighbours": [{"atoms": "Si2–N10", "group": "NH(Si), which leaves", "length_ang": 1.695, "bond_order": 0.81, "charge": -1.2, "hydrogen_bonds_accepted": 0}, {"atoms": "Si2–O1", "group": "OH", "length_ang": 1.605, "bond_order": 0.84, "charge": -0.94, "hydrogen_bonds_accepted": 0, "angle_from_the_leaving_atom": 110}, {"atoms": "Si2–O3", "group": "OH", "length_ang": 1.624, "bond_order": 0.81, "charge": -0.93, "hydrogen_bonds_accepted": 0, "angle_from_the_leaving_atom": 111}, {"atoms": "Si2–N4", "group": "NH₂(Si)", "length_ang": 1.847, "bond_order": 0.54, "charge": -0.98, "hydrogen_bonds_accepted": 0, "angle_from_the_leaving_atom": 109}]}, {"point": "saddle 1", "what": "Between the two ends of its descents, Si2–F11 forms.", "unstable_mode_per_cm": "149i", "that_mode_mostly_changes": ["Si2–F11"], "free_energy_at_25_C_kJ_per_mol": {"ωB97M-V": 45.0, "PBE0-D3(BJ)": 50.1, "r²SCAN-D4": 42.0, "LC-ωPBE-D3(BJ)": 46.1, "ωB97M-V in C-PCM": 52.2}, "energy_without_thermal_terms_by_ωB97M-V_kJ_per_mol": -15.2, "centre": "Si2", "centre's_charge": 1.84, "centre's_neighbours": [{"atoms": "Si2–N10", "group": "NH(Si), which leaves", "length_ang": 1.706, "bond_order": 0.76, "charge": -1.2, "hydrogen_bonds_accepted": 0}, {"atoms": "Si2–O1", "group": "OH", "length_ang": 1.626, "bond_order": 0.8, "charge": -0.91, "hydrogen_bonds_accepted": 0, "angle_from_the_leaving_atom": 117}, {"atoms": "Si2–O3", "group": "OH", "length_ang": 1.628, "bond_order": 0.8, "charge": -0.91, "hydrogen_bonds_accepted": 0, "angle_from_the_leaving_atom": 119}, {"atoms": "Si2–N4", "group": "NH₂(Si)", "length_ang": 1.884, "bond_order": 0.5, "charge": -0.95, "hydrogen_bonds_accepted": 0, "angle_from_the_leaving_atom": 101}, {"atoms": "Si2–F11", "group": "F", "length_ang": 2.384, "bond_order": 0.17, "charge": -0.64, "hydrogen_bonds_accepted": 3, "angle_from_the_leaving_atom": 84}]}, {"point": "intermediate 1", "what": "an adduct", "molecules": "Si₄H₁₃N₄O₂F + 3 H₂O", "free_energy_at_25_C_kJ_per_mol": {"ωB97M-V": 2.3, "PBE0-D3(BJ)": 8.1, "r²SCAN-D4": 1.8, "LC-ωPBE-D3(BJ)": 3.6, "ωB97M-V in C-PCM": 4.9}, "energy_without_thermal_terms_by_ωB97M-V_kJ_per_mol": -72.5, "note": "It's the same molecule as intermediate 2, but for its conformer and any protons away from the centre, with a like group named as the one that leaves. So no saddle need be crossed between them.", "centre": "Si2", "centre's_charge": 1.84, "centre's_neighbours": [{"atoms": "Si2–N10", "group": "NH(Si), which leaves", "length_ang": 1.749, "bond_order": 0.7, "charge": -1.17, "hydrogen_bonds_accepted": 1}, {"atoms": "Si2–O1", "group": "OH", "length_ang": 1.679, "bond_order": 0.7, "charge": -0.88, "hydrogen_bonds_accepted": 1, "angle_from_the_leaving_atom": 118}, {"atoms": "Si2–O3", "group": "OH", "length_ang": 1.674, "bond_order": 0.7, "charge": -0.89, "hydrogen_bonds_accepted": 0, "angle_from_the_leaving_atom": 122}, {"atoms": "Si2–N4", "group": "NH₂(Si)", "length_ang": 1.982, "bond_order": 0.42, "charge": -0.96, "hydrogen_bonds_accepted": 0, "angle_from_the_leaving_atom": 91}, {"atoms": "Si2–F11", "group": "F", "length_ang": 1.712, "bond_order": 0.5, "charge": -0.64, "hydrogen_bonds_accepted": 0, "angle_from_the_leaving_atom": 92}]}, {"point": "intermediate 2", "what": "an adduct", "molecules": "Si₄H₁₃N₄O₂F + 3 H₂O", "free_energy_at_25_C_kJ_per_mol": {"ωB97M-V": 0.9, "PBE0-D3(BJ)": 5.8, "r²SCAN-D4": 0.2, "LC-ωPBE-D3(BJ)": 2.9, "ωB97M-V in C-PCM": 5.5}, "energy_without_thermal_terms_by_ωB97M-V_kJ_per_mol": -75.3, "note": "It's the same molecule as intermediate 1, but for its conformer and any protons away from the centre, with a like group named as the one that leaves. So no saddle need be crossed between them.", "centre": "Si2", "centre's_charge": 1.84, "centre's_neighbours": [{"atoms": "Si2–N10", "group": "NH₂(Si), which leaves", "length_ang": 2.001, "bond_order": 0.41, "charge": -0.95, "hydrogen_bonds_accepted": 0}, {"atoms": "Si2–O1", "group": "OH", "length_ang": 1.677, "bond_order": 0.7, "charge": -0.92, "hydrogen_bonds_accepted": 0, "angle_from_the_leaving_atom": 86}, {"atoms": "Si2–O3", "group": "OH", "length_ang": 1.663, "bond_order": 0.71, "charge": -0.92, "hydrogen_bonds_accepted": 0, "angle_from_the_leaving_atom": 85}, {"atoms": "Si2–N4", "group": "NH(Si)", "length_ang": 1.737, "bond_order": 0.74, "charge": -1.19, "hydrogen_bonds_accepted": 0, "angle_from_the_leaving_atom": 93}, {"atoms": "Si2–F11", "group": "F", "length_ang": 1.739, "bond_order": 0.48, "charge": -0.62, "hydrogen_bonds_accepted": 1, "angle_from_the_leaving_atom": 176}]}, {"point": "saddle 2", "what": "Between the two ends of its descents, Si2–N10 breaks.", "unstable_mode_per_cm": "180i", "that_mode_mostly_changes": ["Si2–N10"], "free_energy_at_25_C_kJ_per_mol": {"ωB97M-V": 7.7, "PBE0-D3(BJ)": 16.1, "r²SCAN-D4": 8.7, "LC-ωPBE-D3(BJ)": 13.9, "ωB97M-V in C-PCM": 11.5}, "energy_without_thermal_terms_by_ωB97M-V_kJ_per_mol": -56.0, "centre": "Si2", "centre's_charge": 1.88, "centre's_neighbours": [{"atoms": "Si2–N10", "group": "NH₂(Si), which leaves", "length_ang": 2.412, "bond_order": 0.21, "charge": -0.98, "hydrogen_bonds_accepted": 0}, {"atoms": "Si2–O1", "group": "OH", "length_ang": 1.64, "bond_order": 0.76, "charge": -0.93, "hydrogen_bonds_accepted": 0, "angle_from_the_leaving_atom": 85}, {"atoms": "Si2–O3", "group": "OH", "length_ang": 1.657, "bond_order": 0.71, "charge": -0.89, "hydrogen_bonds_accepted": 1, "angle_from_the_leaving_atom": 78}, {"atoms": "Si2–N4", "group": "NH(Si)", "length_ang": 1.719, "bond_order": 0.77, "charge": -1.19, "hydrogen_bonds_accepted": 0, "angle_from_the_leaving_atom": 87}, {"atoms": "Si2–F11", "group": "F", "length_ang": 1.672, "bond_order": 0.54, "charge": -0.63, "hydrogen_bonds_accepted": 0, "angle_from_the_leaving_atom": 175}]}, {"point": "the products' complex", "molecules": "Si₄H₁₃N₄O₂F + 3 H₂O", "free_energy_at_25_C_kJ_per_mol": {"ωB97M-V": -31.6, "PBE0-D3(BJ)": -34.1, "r²SCAN-D4": -39.4, "LC-ωPBE-D3(BJ)": -28.0, "ωB97M-V in C-PCM": -30.3}, "energy_without_thermal_terms_by_ωB97M-V_kJ_per_mol": -89.5, "centre": "Si2", "centre's_charge": 1.94, "centre's_neighbours": [{"atoms": "Si2–N10", "group": "NH₂(Si), which leaves", "length_ang": 3.684, "bond_order": 0, "charge": -0.99, "hydrogen_bonds_accepted": 1}, {"atoms": "Si2–O1", "group": "OH", "length_ang": 1.626, "bond_order": 0.76, "charge": -0.91, "hydrogen_bonds_accepted": 1}, {"atoms": "Si2–O3", "group": "OH", "length_ang": 1.626, "bond_order": 0.78, "charge": -0.92, "hydrogen_bonds_accepted": 1}, {"atoms": "Si2–N4", "group": "NH(Si)", "length_ang": 1.698, "bond_order": 0.79, "charge": -1.22, "hydrogen_bonds_accepted": 0}, {"atoms": "Si2–F11", "group": "F", "length_ang": 1.621, "bond_order": 0.61, "charge": -0.59, "hydrogen_bonds_accepted": 0}]}], "barrier": {"at_25_C_kJ_per_mol": {"ωB97M-V": 45.0, "PBE0-D3(BJ)": 50.1, "r²SCAN-D4": 42.0, "LC-ωPBE-D3(BJ)": 46.1, "ωB97M-V in C-PCM": 52.2}, "range_over_the_methods_kJ_per_mol": 10.2, "that_range_as_percent_of_ωB97M-V's_barrier": 23, "by_ωB97M-V_it_runs": "from the separate reactants to saddle 1", "its_parts_by_ωB97M-V_kJ_per_mol": {"energy_in_a_vacuum": 5.0, "the_continuum": -20.2, "zero_point_energy": 12.3, "thermal_enthalpy": 1.5, "minus_T_times_entropy": 46.4}, "the_same_rise_by_the_structures'_B3LYP-D4_kJ_per_mol": 48.8}, "rates": [{"celsius": 25, "barrier_by_ωB97M-V_kJ_per_mol": 45.0, "log10_of_the_rate_per_second_with_1_mol_per_L_of_etchant": {"ωB97M-V": 4.9, "PBE0-D3(BJ)": 4.0, "r²SCAN-D4": 5.4, "LC-ωPBE-D3(BJ)": 4.7, "ωB97M-V in C-PCM": 3.6}, "log10_of_the_dilute_rate_constant_from_the_separate_reactants_by_ωB97M-V_L_per_mol_s": 4.9}, {"celsius": 80, "barrier_by_ωB97M-V_kJ_per_mol": 54.7, "log10_of_the_rate_per_second_with_1_mol_per_L_of_etchant": {"ωB97M-V": 4.8, "PBE0-D3(BJ)": 4.0, "r²SCAN-D4": 5.2, "LC-ωPBE-D3(BJ)": 4.6, "ωB97M-V in C-PCM": 3.7}}], "another_path": {"mechanism": "associative: the centre takes a new group, and the bond breaks afterwards", "points": ["the reactants' complex", {"point": "saddle 3", "what": "Between the two ends of its descents, Si2–F11 forms.", "unstable_mode_per_cm": "116i", "that_mode_mostly_changes": ["Si2–F11"], "free_energy_at_25_C_kJ_per_mol": {"ωB97M-V": 56.1, "PBE0-D3(BJ)": 57.3, "r²SCAN-D4": 50.2, "LC-ωPBE-D3(BJ)": 55.7, "ωB97M-V in C-PCM": 62.9}, "energy_without_thermal_terms_by_ωB97M-V_kJ_per_mol": -10.6, "centre": "Si2", "centre's_charge": 1.84, "centre's_neighbours": [{"atoms": "Si2–N10", "group": "NH₂(Si), which leaves", "length_ang": 1.881, "bond_order": 0.51, "charge": -0.95, "hydrogen_bonds_accepted": 0}, {"atoms": "Si2–O1", "group": "OH", "length_ang": 1.625, "bond_order": 0.78, "charge": -0.93, "hydrogen_bonds_accepted": 0, "angle_from_the_leaving_atom": 99}, {"atoms": "Si2–O3", "group": "OH", "length_ang": 1.628, "bond_order": 0.8, "charge": -0.92, "hydrogen_bonds_accepted": 0, "angle_from_the_leaving_atom": 95}, {"atoms": "Si2–N4", "group": "NH(Si)", "length_ang": 1.705, "bond_order": 0.79, "charge": -1.2, "hydrogen_bonds_accepted": 0, "angle_from_the_leaving_atom": 101}, {"atoms": "Si2–F11", "group": "F", "length_ang": 2.469, "bond_order": 0.14, "charge": -0.68, "hydrogen_bonds_accepted": 2, "angle_from_the_leaving_atom": 177}], "other_imaginary_modes_counted_as_real_per_cm": ["28i"]}, "intermediate 2", "saddle 2", "the products' complex"], "barrier_at_25_C_kJ_per_mol": {"ωB97M-V": 56.1, "PBE0-D3(BJ)": 57.3, "r²SCAN-D4": 50.2, "LC-ωPBE-D3(BJ)": 55.7, "ωB97M-V in C-PCM": 62.9}}, "net_reaction": {"about": "That bond's reaction with the neutral reagent, between separate molecules in the continuum with no explicit water, each at 1 mol/L but for water, which is pure. Against eight measured equilibria, ωB97M-V's net reactions are 28 kJ/mol (109%) too favourable for the four in which HF replaces a borate's OH, and 6 (47%) off on average for the rest. Against the NBS tables (Wagman et al., J. Phys. Chem. Ref. Data 11, Suppl. 2, 1982), ωB97M-V in SMD hydrates a lone HF 14 kJ/mol (43%) too weakly, and a water 4 kJ/mol (16%) too strongly, which by itself makes the side with HF too high.", "smiles": "F + O[Si]1(O)N[SiH2]N[SiH2]N[SiH2]N1 >> N[SiH2]N[SiH2]N[SiH2]N[Si](O)(O)F", "free_energy_at_25_C_kJ_per_mol": {"ωB97M-V": -56.0, "PBE0-D3(BJ)": -58.2, "r²SCAN-D4": -67.1, "LC-ωPBE-D3(BJ)": -52.2, "CCSD(T)": -54.3, "ωB97M-V in C-PCM": -56.4}, "energy_without_thermal_terms_by_ωB97M-V_kJ_per_mol": -98.7}, "other_saddles_or_held_points": {"about": "These are the structures' own B3LYP-D4 energies, with no thermal terms, above the reactants' complex. None is on the paths above.", "list": [{"between": ["the products' complex", "an adduct"], "is_a_saddle": true, "energy_kJ_per_mol": 14.7, "changing_bonds_ang": ["Si–N 2.56"]}, {"between": ["an adduct", "an adduct"], "is_a_saddle": true, "energy_kJ_per_mol": 52.1, "changing_bonds_ang": ["Si–F 2.43"]}, {"between": ["the reactants' complex", "an adduct"], "is_a_saddle": true, "energy_kJ_per_mol": 52.3, "changing_bonds_ang": ["Si–O 2.29"]}, {"between": ["intermediate 1", "an adduct"], "is_a_saddle": true, "energy_kJ_per_mol": 55.7, "changing_bonds_ang": ["N–H 1.59", "O–H 1.30", "O–H 1.05", "O–H 1.14"]}, {"between": ["an adduct", "an adduct"], "is_a_saddle": true, "energy_kJ_per_mol": 56.8, "changing_bonds_ang": ["O–H 1.23", "O–H 1.18", "O–H 1.03", "O–H 1.57"]}, {"between": ["intermediate 1", "an adduct"], "is_a_saddle": true, "energy_kJ_per_mol": 58.7, "changing_bonds_ang": ["O–H 1.53", "N–H 1.64", "O–H 1.03", "O–H 1.26", "O–H 1.04", "O–H 1.17"]}, {"between": ["the reactants' complex", "an adduct"], "is_a_saddle": true, "energy_kJ_per_mol": 58.8, "changing_bonds_ang": ["Si–F 2.14"]}, {"between": ["an adduct", "an adduct"], "is_a_saddle": true, "energy_kJ_per_mol": 59.6, "changing_bonds_ang": ["N–H 1.42", "F–H 1.17", "O–H 1.12", "O–H 1.17"]}]}, "starts_in_the_search": 9767, "series": ["Si(OH)₂ in a ring of NH and SiH₂, in which what changes is the ring's size", "Si(OH)₂–NH in the ring Si(OH)₂NH(SiH₂NH)₃ with each etchant"], "structures_ang": {"the separate cluster": ["O -1.517 -2.565 1.711", "Si -0.863 -1.214 1.038", "O -0.371 -0.278 2.311", "N 0.522 -1.496 0.069", "Si 2.095 -0.783 0.196", "N 1.982 0.932 0.028", "Si 1.036 1.786 -1.146", "N -0.671 1.813 -0.865", "Si -1.829 0.583 -1.235", "N -2.094 -0.518 0.079", "H -0.992 -3.049 2.367", "H -0.110 0.636 2.122", "H 0.406 -2.160 -0.698", "H 2.757 -1.037 1.498", "H 2.887 -1.416 -0.888", "H 2.476 1.496 0.721", "H 1.216 1.107 -2.451", "H 1.536 3.179 -1.173", "H -0.978 2.491 -0.162", "H -3.153 1.175 -1.542", "H -1.289 -0.119 -2.422", "H -3.048 -0.562 0.442"], "the reactants' complex": ["O -1.547 0.096 -0.393", "Si -0.357 0.611 -1.339", "O -0.516 0.341 -2.932", "N 1.145 -0.372 -0.899", "Si 2.061 -0.041 0.669", "N 1.009 0.404 1.917", "Si 0.607 2.000 2.469", "N -0.751 2.734 1.698", "Si -0.831 3.341 0.087", "N -0.063 2.253 -1.037", "F -1.795 -2.225 0.466", "O -0.689 -1.837 2.807", "O 0.112 -3.007 -1.046", "O -0.542 -2.253 -3.598", "H -1.664 -0.859 -0.051", "H -0.558 -0.606 -3.248", "H 1.815 -0.279 -1.678", "H 2.751 -1.321 0.916", "H 2.977 1.060 0.323", "H 0.428 -0.364 2.298", "H 0.311 1.924 3.917", "H 1.796 2.834 2.179", "H -1.651 2.619 2.167", "H -0.089 4.614 -0.083", "H -2.267 3.561 -0.207", "H 0.543 2.718 -1.717", "H 0.875 -1.389 -0.927", "H -0.168 -2.624 3.022", "H -1.115 -2.038 1.931", "H 0.574 -3.800 -0.737", "H -0.648 -2.842 -0.413", "H -0.334 -2.669 -2.726", "H -1.421 -2.585 -3.837"], "saddle 1": ["O 0.398 1.017 -1.992", "Si -0.537 0.208 -0.936", "O -1.860 -0.593 -1.445", "N -1.492 1.738 -0.394", "Si -0.615 3.006 0.614", "N -0.683 2.605 2.266", "Si 0.463 1.704 3.215", "N 0.028 0.037 3.310", "Si -0.574 -0.870 1.972", "N 0.180 -0.253 0.542", "F 0.631 -1.679 -1.807", "O 2.075 -0.477 -3.565", "O 2.236 -2.844 -0.058", "O -1.414 -3.167 -2.278", "H 1.051 0.551 -2.567", "H -1.790 -1.525 -1.765", "H -2.333 1.438 0.120", "H 0.770 3.017 0.125", "H -1.351 4.249 0.318", "H -1.573 2.807 2.731", "H 1.764 1.913 2.537", "H 0.516 2.233 4.597", "H 0.077 -0.418 4.222", "H -2.030 -0.692 1.741", "H -0.305 -2.305 2.229", "H 1.188 -0.406 0.489", "H -1.869 2.182 -1.244", "H 3.005 -0.443 -3.293", "H 1.646 -1.136 -2.959", "H 2.824 -3.410 -0.577", "H 1.638 -2.421 -0.724", "H -0.506 -2.771 -2.199", "H -1.558 -3.296 -3.227"], "intermediate 1": ["O 0.741 -1.793 1.745", "Si 0.944 -0.424 0.794", "O 1.598 0.957 1.477", "N -0.764 0.234 1.555", "Si -1.086 2.007 1.402", "N -0.639 2.648 -0.121", "Si 0.872 3.202 -0.762", "N 1.632 1.958 -1.692", "Si 1.016 0.411 -2.153", "N 0.274 -0.423 -0.822", "F 2.473 -0.937 0.219", "O -1.293 -3.483 0.726", "O -2.913 -1.310 0.276", "O 0.068 -3.160 -1.687", "H 1.487 -2.410 1.695", "H 2.532 1.101 1.271", "H -0.752 -0.006 2.554", "H -0.387 2.650 2.526", "H -2.554 2.148 1.534", "H -1.420 2.718 -0.777", "H 0.585 4.379 -1.623", "H 1.742 3.647 0.351", "H 2.540 2.200 -2.094", "H 2.157 -0.339 -2.726", "H -0.059 0.499 -3.176", "H -0.741 -0.329 -0.864", "H -1.561 -0.307 1.166", "H -0.644 -2.955 1.238", "H -0.865 -3.539 -0.160", "H -3.725 -1.377 0.800", "H -2.432 -2.161 0.433", "H 0.942 -3.579 -1.695", "H 0.235 -2.224 -1.412"], "intermediate 2": ["O -1.791 -2.044 2.230", "Si -1.156 -0.950 1.128", "O -1.209 0.666 1.516", "N -0.315 -1.535 -0.275", "Si 1.289 -1.832 -0.812", "N 2.038 -0.458 -1.598", "Si 2.702 0.860 -0.673", "N 1.624 1.156 0.641", "Si 1.571 0.463 2.203", "N 0.487 -0.986 2.271", "F -2.652 -0.896 0.245", "O -2.695 2.493 0.084", "O -2.703 0.725 -2.010", "O -0.149 0.817 -3.070", "H -2.695 -2.319 2.023", "H -1.835 1.253 1.031", "H -0.974 -1.647 -1.047", "H 2.104 -2.229 0.364", "H 1.281 -2.917 -1.818", "H 2.539 -0.692 -2.460", "H 4.027 0.532 -0.092", "H 2.814 2.048 -1.549", "H 0.736 1.589 0.372", "H 2.929 -0.023 2.525", "H 1.062 1.379 3.238", "H 0.119 -1.068 3.226", "H -2.759 1.961 -0.749", "H 1.006 -1.859 2.127", "H -3.612 2.631 0.365", "H -1.781 0.730 -2.364", "H -2.712 0.020 -1.334", "H 0.136 1.736 -3.189", "H 0.574 0.394 -2.548"], "saddle 2": ["O -0.282 -1.833 -1.885", "Si -0.167 -1.443 -0.297", "O 1.284 -0.809 0.195", "N -1.641 -1.165 0.543", "Si -3.022 -0.153 0.356", "N -2.825 1.291 1.288", "Si -1.614 1.620 2.475", "N -0.056 1.656 1.727", "Si 0.213 2.067 0.081", "N -0.330 0.836 -1.070", "F 0.071 -2.981 0.313", "O 2.918 -2.193 1.858", "O 1.340 -0.612 -3.705", "O 3.095 0.020 -1.701", "H 0.247 -1.345 -2.563", "H 1.828 -1.376 0.799", "H -1.819 -1.928 1.200", "H -3.243 0.214 -1.066", "H -4.200 -0.932 0.817", "H -3.568 1.989 1.210", "H -1.994 2.927 3.068", "H -1.535 0.609 3.559", "H 0.645 1.040 2.140", "H -0.538 3.316 -0.193", "H 1.656 2.262 -0.166", "H 0.305 0.787 -1.871", "H 3.269 -3.003 1.455", "H 2.467 -2.500 2.661", "H -1.253 1.016 -1.472", "H 1.001 0.190 -4.131", "H 2.037 -0.299 -3.074", "H 3.240 0.970 -1.572", "H 2.472 -0.240 -0.980"], "the products' complex": ["O -1.634 1.037 -0.767", "Si -0.434 1.932 -0.131", "O 0.961 1.830 -0.960", "N -0.262 1.605 1.527", "Si -1.122 0.510 2.566", "N -1.270 -1.073 1.903", "Si -0.047 -2.187 1.402", "N 0.862 -1.682 0.025", "Si 2.537 -1.343 -0.118", "N 2.885 0.359 0.148", "F -0.918 3.467 -0.328", "O 1.048 0.545 -3.430", "O -0.945 -0.958 -2.363", "O -4.272 0.776 0.099", "H -1.418 0.261 -1.362", "H 1.720 1.278 -0.540", "H 0.455 2.154 2.007", "H -2.510 0.960 2.836", "H -0.339 0.508 3.826", "H -2.225 -1.348 1.666", "H 0.955 -2.363 2.482", "H -0.761 -3.460 1.136", "H 0.298 -1.489 -0.810", "H 3.257 -2.188 0.866", "H 3.011 -1.616 -1.494", "H 2.845 0.659 1.126", "H -3.339 0.884 -0.190", "H 1.069 1.080 -2.604", "H 1.901 0.084 -3.451", "H -0.241 -0.512 -2.900", "H -1.609 -1.277 -2.993", "H 3.782 0.673 -0.232", "H -4.242 0.896 1.060"], "saddle 3": ["O -1.183 -1.387 0.163", "Si 0.013 -0.701 1.022", "O 0.133 -1.261 2.546", "N 0.510 0.882 0.629", "Si 1.994 1.631 0.160", "N 2.454 1.054 -1.403", "Si 1.422 0.621 -2.717", "N 0.744 -0.945 -2.393", "Si 1.449 -2.159 -1.436", "N 1.457 -1.707 0.356", "F -1.809 0.680 1.953", "O -1.663 -0.216 4.314", "O -3.408 1.811 0.310", "O -2.579 0.069 -1.583", "H -1.685 -0.840 -0.505", "H -0.495 -0.952 3.245", "H -0.205 1.547 0.932", "H 1.730 3.090 0.210", "H 3.127 1.316 1.068", "H 3.450 1.119 -1.625", "H 2.262 0.630 -3.938", "H 0.273 1.543 -2.889", "H -0.242 -1.074 -2.628", "H 2.881 -2.339 -1.735", "H 0.681 -3.413 -1.488", "H 2.357 -1.277 0.608", "H -2.401 -0.813 4.507", "H 1.462 -2.585 0.897", "H -1.892 0.225 3.443", "H -2.788 1.415 0.993", "H -3.116 2.727 0.196", "H -2.017 0.523 -2.229", "H -2.915 0.787 -0.983"]}, "run_times": ["search by a learned potential (OrbMol-v2) plus a model of solvation (33 atoms): 755 s on 32 vCPUs (AMD EPYC).", "convergence of saddles, with the descents to their ends, by B3LYP-D4 in C-PCM water, in PySCF, 15 runs (33 atoms): 120 to 1,525 s each on 16 vCPUs (AMD EPYC, Intel Xeon).", "relaxation of the lowest candidates by B3LYP-D4 in C-PCM water, in PySCF, 4 runs (33 atoms): 595 to 982 s each on 16 vCPUs (AMD EPYC, Intel Xeon).", "vibrations by B3LYP-D4 in C-PCM water, in PySCF, 7 runs (33 atoms): 902 to 1,362 s each on 32 vCPUs (AMD EPYC, Intel Xeon).", "def2-TZVPD single points in PySCF, in four functionals in SMD water, and in ωB97M-V also in C-PCM and a vacuum, 11 runs (33 atoms): 776 to 1,519 s each on 8 vCPUs (AMD EPYC, Intel Xeon).", "search by a learned potential (OrbMol-v2) plus a model of solvation, 3 runs (11 to 24 atoms): 130 to 364 s each on 16 vCPUs (AMD EPYC).", "relaxation of the lowest candidates by B3LYP-D4 in C-PCM water, in PySCF, 2 runs (22 to 24 atoms): 275 to 301 s each on 8 vCPUs (AMD EPYC, Intel Xeon).", "vibrations by B3LYP-D4 in C-PCM water, in PySCF, 2 runs (22 to 24 atoms): 524 to 544 s each on 16 vCPUs (AMD EPYC, Intel Xeon).", "relaxation of the lowest candidates by B3LYP-D4 in C-PCM water, in PySCF, 2 runs (2 to 11 atoms): 12 to 117 s each on 4 vCPUs (AMD EPYC).", "vibrations by B3LYP-D4 in C-PCM water, in PySCF, 2 runs (2 to 11 atoms): 7 to 113 s each on 4 vCPUs (AMD EPYC).", "search by a learned potential (OrbMol-v2) plus a model of solvation (2 atoms): 11 s on 4 vCPUs (AMD EPYC).", "def2-TZVPD single points in PySCF, in four functionals in SMD water, and in ωB97M-V also in C-PCM and a vacuum, 4 runs (2 to 24 atoms): 11 to 861 s each on 4 vCPUs (AMD EPYC)."]}